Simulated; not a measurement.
{"formula": "BaCuS3", "space_group": "P2_1", "property": "lattice thermal conductivity", "of": {"temperature_K": 300}, "method": {"name": "the phonons' Boltzmann equation with three-phonon, four-phonon and isotope scattering but none by electrons, and wave-like tunnelling between branches, on forces from r²SCAN+rVV10", "program": "The DFT code, phono3py 4.13 and FourPhonon 1.3, with our own scripts for the force constants", "known_error": "In our test on six metals, against the lattice's part in published calculations that have the electrons' scattering, three came within 15% and three were about 2 to 4 times too high, and four carbides and nitrides that we checked for their high values were 4 to 9 times too high."}, "notes": ["The crystal is taken as perfectly ordered, and any mixing of its elements on one kind of site, as in a solid solution, would usually lower the conductivity, and greatly if their masses differ widely.", "The conductivity is a mean over directions, for the perfect lattice as it is at 0 K, whether or not that survives to this temperature.", "The force constants were fitted to the forces in 142 randomly displaced supercells, without the long-range forces of Born charges, which need a gap.", "The strongest bonds set the cubic forces' share, which says little of a loosely held atom.", "The carriers' medians are weighted by the heat that each mode carries, and that of the free path needn't be the product of the other two. These medians follow whichever modes still carry the heat, so more scattering can raise them.", "Branches are counted from the lowest at each wavevector.", "The phonons' mesh has 1,001 wavevectors, and a listed mode's share of the heat is that of all its equivalent wavevectors together. The modes nearest Γ also stand for the longer waves that the mesh misses, so their shares, and those of the lowest frequencies, depend on the mesh.", "Tunnelling between branches is in the conductivity, and is left out of the shares of the heat and of the medians.", "An element's sites are numbered in the order in which the structure lists them.", "The heat capacity and the diffusivity too are the vibrations' alone.", "The supercells' electrons are smeared by 0.2 eV, which weakens any anomaly that comes from the Fermi surface.", "Wavevectors q are in the reciprocal axes of the conventional cell."], "values": {"conductivity_W_per_m_K": 1.7, "conductivity_by_axis_W_per_m_K": {"a": 2.1, "b": 1.8, "c": 1.4}, "principal_conductivities_W_per_m_K": [1.4, 1.8, 2.1], "isotopically_pure_conductivity_W_per_m_K": 1.8, "conductivity_in_100_nm_grains_W_per_m_K": 1.2, "conductivity_by_axis_within_one_100_nm_grain_W_per_m_K": {"a": 1.5, "b": 1.3, "c": 0.97}, "frequency_below_which_heat_is_carried_in_100_nm_grains_cm-1": {"50%": 42, "90%": 88}, "percent_of_heat_by_the_lowest_three_branches_in_100_nm_grains": 74, "lattice_thermal_diffusivity_mm2_per_s": 1.1, "isochoric_heat_capacity_MJ_per_m3_K": 1.59, "heat_carriers": {"median_free_path_nm": 30, "median_speed_km_per_s": 1.8, "median_lifetime_ps": 14, "percent_of_heat_capacity_that_carries_half_the_heat": 0.72}, "frequency_below_which_heat_is_carried_cm-1": {"50%": 35, "90%": 77}, "percent_of_heat_by_frequency_cm-1": {"0 to 20": 17, "20 to 30": 22, "30 to 40": 19, "40 to 50": 15, "50 to 60": 9, "60 to 70": 5, "70 to 80": 4, "80 to 90": 2, "90 to 100": 2, "over 100": 5}, "percent_of_heat_by_branch": {"1": 26, "2": 24, "3": 32, "4": 4, "5": 2, "6": 2, "7 to 30": 9}, "modes_that_carry_the_most_heat": [{"branch": 3, "at": "q = (1/13, 0, 0)", "equivalent_wavevectors": 2, "frequency_cm-1": 23, "speed_km_per_s": 4.1, "lifetime_ps": 68, "percent_of_heat": 4.3}, {"branch": 3, "at": "q = (0, 1/11, 1/7)", "equivalent_wavevectors": 4, "frequency_cm-1": 31, "speed_km_per_s": 3.9, "lifetime_ps": 33, "percent_of_heat": 3.3}, {"branch": 3, "at": "q = (1/13, 1/11, 0)", "equivalent_wavevectors": 4, "frequency_cm-1": 28, "speed_km_per_s": 3.8, "lifetime_ps": 33, "percent_of_heat": 2.9}, {"branch": 3, "at": "q = (0, 0, 1/7)", "equivalent_wavevectors": 2, "frequency_cm-1": 24, "speed_km_per_s": 3.8, "lifetime_ps": 36, "percent_of_heat": 2.4}, {"branch": 3, "at": "q = (1/13, 1/11, −1/7)", "equivalent_wavevectors": 4, "frequency_cm-1": 35, "speed_km_per_s": 3.7, "lifetime_ps": 19, "percent_of_heat": 1.6}, {"branch": 3, "at": "q = (1/13, 0, −1/7)", "equivalent_wavevectors": 2, "frequency_cm-1": 30, "speed_km_per_s": 3.9, "lifetime_ps": 27, "percent_of_heat": 1.6}, {"branch": 2, "at": "q = (1/13, 0, 0)", "equivalent_wavevectors": 2, "frequency_cm-1": 12, "speed_km_per_s": 2.0, "lifetime_ps": 99, "percent_of_heat": 1.5}, {"branch": 3, "at": "q = (0, 1/11, 0)", "equivalent_wavevectors": 2, "frequency_cm-1": 20, "speed_km_per_s": 4.1, "lifetime_ps": 28, "percent_of_heat": 1.5}], "heat_capacity_weighted_anharmonic_linewidth_percent_of_frequency": 3.1, "cubic_forces_at_classical_thermal_displacements_percent_of_harmonic": 25, "four_phonon_percent_of_heat_carrying_phonons_scattering": 8, "tunnelling_percent_of_conductivity": 5}, "structure": {"cell": {"a": 4.926, "b": 6.29, "c": 7.888, "beta": 100.91}, "sites": [["Ba", "2a", 0.2556, 0, 0.2573], ["Cu", "2a", 0.4536, -0.0016, 0.845], ["S", "2a", 0.0984, 0.8928, 0.6399], ["S", "2a", 0.3008, 0.5041, 0.3764], ["S", "2a", 0.2991, 0.3035, 0.9419]], "relaxed_in": "r²SCAN+rVV10", "starting_structure": "a calculated one from the Alexandria database"}, "ground_state": {"method": "r²SCAN+rVV10", "program": "dft", "energy_above_hull_meV_per_atom": 64, "magnetic_order": "none"}, "notes_on_the_results": {"notes": ["The direction of the lowest principal value lies 8° from the normal to a and b.", "In r²SCAN+rVV10 the crystal has no gap, or one of under 0.1 eV. Heat that electrons carry, which is most of a good metal's, is left out, and so is their scattering of phonons. In our test, InAs, InSb and black phosphorus, whose calculated gaps are under 0.1 eV, came within 13% of their measured conductivities. Cu, TiC and θ-TaN came within 15% of the lattice's part in published calculations that have that scattering, but W was 4 times as high. Al was about 2 to 3.5 times as high as published even without it. TiN, HfN, TaC and NbC, which were checked for their high values, were 4 to 9 times as high as published lattice parts.", "The conductivity would be 8% higher without four-phonon scattering, and 1% lower in the relaxation-time approximation.", "Our own correction for the longest sound waves, which phono3py's mesh samples poorly, gives 13% of the conductivity.", "The grains' walls are taken to scatter every phonon. The conductivity in grains includes 0.08 W/(m K) of tunnelling, which was calculated again with the walls' scattering added to the modes' widths. The values by axis within one grain include tunnelling.", "Tunnelling isn't calculated again for the mean values without four-phonon scattering and with one isotope of each element, but is held at 0.08 W/(m K).", "By the fitted force constants, the lowest optical mode at Γ is 54 cm⁻¹, with 70% of its kinetic energy on Ba, 20% on S and 10% on Cu; and the lowest mode of the waves that double the cell, at q = (0, 0, 1/2), is 35 cm⁻¹, moving the atoms mostly along b, with 44% of its kinetic energy on Ba, 31% on Cu and 25% on S (13% on S3). Under 40 cm⁻¹ the fit can be off by tens of cm⁻¹, and can hide a weak instability. A mode can be low because its atoms are heavy, so these shares needn't show which atom is held most loosely.", "A separate calculation of its harmonic spectrum, by frozen waves, found no imaginary mode at its own wavevectors."]}, "run_times": {"this_property": ["Drawing of randomly displaced supercells: 2 s on 4 vCPUs (AMD EPYC).", "r²SCAN+rVV10 single point, 146 runs: from 11 s (40 atoms, 24 k-points) to 37 s (30 atoms, 80 k-points) on 16 vCPUs (AMD EPYC), summing to 49 min.", "phono3py and FourPhonon, phonon Boltzmann transport with three-phonon scattering and randomly sampled four-phonon processes, after a fit of force constants to given forces (10 atoms, 1,001 three-phonon q-points): 5.6 min on 16 vCPUs (AMD EPYC).", "Together these used 14 vCPU-hours."]}}